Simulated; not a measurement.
{"formula": "La6FeIn2", "space_group": "P-62m", "property": "plasma frequency and Fermi velocity", "method": {"name": "r²SCAN", "program": "The DFT code and BoltzTraP2 26.3.1", "known_error": "In our tests on 28 metals, its plasma frequencies missed the measured ones by 13% in the median and were mostly too high, most of all in the magnets Fe and FeSn, at 1.7 and 2.6 times the measured."}, "notes": ["BoltzTraP2 interpolated the bands from 463 irreducible k-points. The sums over the Fermi surface are at 300 K, without spin–orbit coupling. The plasma frequency is Drude's, unscreened. All electrons are taken to have one mean free path λ, which isn't calculated. Correlations that make electrons heavier are left out.", "These are the figures of the magnetic order that is given, and can change much with that order.", "The remaining notes are on the crystal's structure and ground state.", "r²SCAN puts the magnetic metals Cr, Fe and Co too low in energy beside many of their compounds, so one that has been made can seem unstable, most of all where that element is among its competing phases.", "r²SCAN can give a metal moments that are too large, or that the real one lacks, and can choose the wrong order."], "caution": "The crystal's structure or ground state is in some doubt; see the notes after the results.", "values": {"plasma_frequency_eV": 1.58, "rms_fermi_velocity_1e5_m_per_s": 2.25, "resistivity_times_mean_free_path_1e-16_ohm_m2": 48.2, "lowest_plasma_frequency_eV": 1.15, "highest_plasma_frequency_eV": 2.2, "resistivity_times_mean_free_path_along_best_axis_1e-16_ohm_m2": 27.2, "resistivity_times_mean_free_path_along_worst_axis_1e-16_ohm_m2": 78.3}, "structure": {"cell": {"a": 8.437, "c": 4.669}, "sites": [["La", "3f", 0.4156, 0, 0], ["La", "3g", 0.774, 0, 0.5], ["Fe", "1a", 0, 0, 0], ["In", "2d", "1/3", "2/3", 0.5]], "relaxed_in": "r²SCAN", "starting_structure": "a calculated one from the Alexandria database"}, "ground_state": {"method": "r²SCAN", "program": "dft", "energy_above_hull_meV_per_atom": 72, "magnetic_order": "antiferromagnetic"}, "notes_on_the_results": {"notes": ["The plasma frequency is 1.15 eV in the ab plane and 2.20 along c, with a root mean square of 1.58. On their own k-mesh, these sums have 0.60 states per eV and atom at the Fermi level.", "The resistivity times λ is 78.3 × 10⁻¹⁶ Ω m² in the ab plane and 27.2 along c, with a harmonic mean of 48.2.", "The remaining notes are on the crystal's structure and ground state.", "The crystal's relaxation moved far from the starting structure.", "In its magnetic order, a distortion shifts atoms by up to 0.02 Å, which is averaged out in the structure that is given."]}, "run_times": {"this_property": ["r²SCAN single point with band energies, 7 runs (18 atoms, 180 k-points, spin-polarised): from 2.5 min (bands at 33 k-points) to 12 min (bands at 320 k-points) on 16 vCPUs, summing to 43 min.", "BoltzTraP2, band interpolation and Boltzmann transport, 4 runs (18 atoms, 26 bands): from 4 s (33 irreducible k-points) to 8 s (463 irreducible k-points) on 4 vCPUs, summing to 21 s.", "Together these used 12 vCPU-hours."]}}